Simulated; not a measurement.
{"property": "migration barrier of a dopant or an impurity", "host": "ZrN", "host_structure": "rock-salt", "guest": "S", "defect": "S on a site of N, paired with a vacancy of N", "definition": "The highest point of the lowest path that was found on which the guest can travel without end in at least one direction, counted from the defect's lowest form (a form is a relaxed local minimum). As for diffusion in equilibrium, the path needn't pass through that form, though a guest that starts there has to get out of it first. Only paths on which the vacancy stays within 4.6 Å of the guest's site count, so the path has any way that the vacancy needs round the guest as well as their exchange. At most one host atom may be on a site of another element, and it has to stay near the guest. It leaves out the energy to form the vacancy.", "method": "Plane-wave PAW DFT in our DFT code, on the host's r²SCAN lattice, with the supercell fixed and all atoms free. Forms were relaxed from many starts and joined by climbing-image elastic bands, in r²SCAN at 420 eV, in 128 sites with 2×2×2 k-points. In all it took 17 relaxations and 13 bands in r²SCAN. r²SCAN's barrier is from single points on the deciding structures, at 520 eV with 4×4×4 k-points. It has no spin polarisation. There is no zero-point, thermal, spin–orbit or added dispersion term.", "known_errors": "r²SCAN missed 10 measured activation energies of solutes in Cu and Al by 0.23 eV on average (at worst 0.56 too low). No other host was checked. The search can miss a lower form or path. A second one, with other random starts and twice the effort, moved 3 of 97 barriers by over 0.1 eV. VASP, on the same structures, came within 0.02 eV of 18 r²SCAN barriers of closed-shell defects in hosts with a gap, on average, and 0.11 at worst.", "migration_barrier_eV": {"r2SCAN": 3.88}, "r2SCAN_barrier_is_for_travel": "in all three dimensions", "highest_hop_in_which_the_guest_moves": {"top_over_the_lowest_form_eV": {"r2SCAN": 3.88}, "top_over_its_own_lower_end_in_r2SCAN_as_relaxed_eV": 3.91}, "directions": {"about": "These are r²SCAN's as relaxed, and those by extent count from form A. Directions and planes are in the conventional cell, and stand for their equivalents, which together may span more dimensions than one path does. All but the lowest had a lighter search, and so are upper bounds.", "r2SCAN_barriers_by_extent_of_travel_eV": {"in all three dimensions": 3.91}}, "path": {"about": "Structures and energies here are r²SCAN's as relaxed, before the final single points, and energies count from form A. A letter stands for all of a form's copies by symmetry, and a hop may be taken either way. Up to five of the lowest forms are listed, with those on the path. Other atoms than those named may lie well off their sites.", "forms": {"A": {"r2SCAN_energy_eV": 0.0, "is": "S on a site of N, with a site of N empty 3.2 Å from its own. Nearest to the guest are 6 Zr at 2.44 to 2.46 Å."}, "B": {"r2SCAN_energy_eV": 0.04, "is": "S on a site of N, with a site of N empty 4.6 Å from its own. Nearest to the guest are 6 Zr at 2.45 to 2.49 Å."}, "C": {"r2SCAN_energy_eV": 3.2, "is": "S on a site of N, with a site of N empty 3.2 Å from its own. Nearest to the guest are 6 Zr at 2.41 to 2.47 Å."}}, "hops": [{"hop": 1, "between": ["A", "C"], "largest_moves": "N by 1.8 Å", "r2SCAN_energies_along_it_eV": [0.0, 0.46, 1.63, 2.87, 3.4, 3.2]}, {"hop": 2, "between": ["A", "A"], "largest_moves": "S by 3.2 Å", "r2SCAN_energies_along_it_eV": [0.0, 0.52, 1.93, 3.33, 3.91, 3.32, 1.93, 0.51, 0.01], "is_the_highest": true}], "a_sequence_of_hops_that_repeats": [1, 1, 2], "at_the_highest_saddle": "Nearest to the guest are 2 Zr at 2.20 Å and 4 Zr at 2.72 Å."}, "r2SCAN_as_relaxed_by_sites_in_the_supercell_eV": {"128": 3.91}, "structures": {"about": "The cells are the host's r²SCAN ones. The atoms are those within 4.5 Å of the guest, in Å from it, as r²SCAN relaxed them. The saddle needn't lie beside the lowest form.", "space_group": "Fm-3m (225)", "conventional_cell_ang": [[4.586, 0.0, 0.0], [0.0, 4.586, 0.0], [0.0, 0.0, 4.586]], "supercell_ang": [[0.0, 9.172, 9.172], [9.172, 0.0, 9.172], [9.172, 9.172, 0.0]], "lowest_form": ["S 0.00 0.00 0.00", "Zr -0.08 2.44 0.00", "Zr 2.44 -0.08 0.00", "Zr -2.45 -0.01 0.01", "Zr -0.01 -2.45 0.01", "Zr -0.02 -0.02 -2.46", "Zr -0.03 -0.03 2.46", "N -0.03 2.28 -2.31", "N 2.28 -0.03 -2.31", "N -0.03 2.28 2.31", "N 2.28 -0.03 2.31", "N -0.02 -2.33 -2.30", "N -2.33 -0.02 -2.30", "N -0.02 -2.33 2.31", "N -2.33 -0.02 2.31", "N -2.35 2.30 0.00", "N 2.30 -2.35 0.00", "N -2.33 -2.33 0.00", "Zr -2.30 2.28 -2.29", "Zr -2.30 2.27 2.29", "Zr 2.28 -2.30 -2.29", "Zr 2.27 -2.30 2.29", "Zr 2.27 2.27 -2.33", "Zr 2.27 2.27 2.33", "Zr -2.31 -2.31 2.29", "Zr -2.31 -2.31 -2.29"], "highest_saddle": ["S 0.00 0.00 0.00", "Zr -1.55 1.55 0.00", "Zr 1.55 -1.55 0.00", "Zr 1.12 1.12 2.21", "Zr -1.12 -1.12 -2.21", "Zr 1.11 1.11 -2.22", "Zr -1.11 -1.11 2.22", "N -1.22 1.22 2.34", "N -1.22 1.22 -2.34", "N 1.22 -1.22 2.34", "N 1.22 -1.22 -2.34", "Zr -3.49 -1.15 0.00", "Zr 1.15 3.49 0.00", "Zr 3.49 1.15 0.00", "Zr -1.15 -3.49 0.00", "N -3.64 1.17 0.00", "N -1.17 3.64 0.00", "N 1.17 -3.64 0.00", "N 3.64 -1.17 0.00", "N 1.12 3.45 2.29", "N -3.45 -1.12 -2.29", "N -1.12 -3.45 -2.29", "N -3.45 -1.13 2.29", "N 3.45 1.12 2.29", "N 1.13 3.45 -2.29", "N -1.13 -3.45 2.29", "N 3.45 1.13 -2.29", "Zr -1.16 3.47 2.30", "Zr -3.47 1.16 -2.30", "Zr 3.47 -1.16 2.30", "Zr 1.16 -3.47 -2.30", "Zr -3.48 1.16 2.30", "Zr -1.16 3.48 -2.30", "Zr 1.16 -3.48 2.30", "Zr 3.48 -1.16 -2.30"]}, "warnings_in_any_run_including_those_set_aside": {"cutoff_below_recommended": "The cutoff of 420 eV is below the recommended 500 eV.", "neb_end_point": "The last end point has a residual force of 0.101 eV/Å, so the barrier from this end point is underestimated.", "changed_orbitals": "An atom's p, d or f electrons moved to other orbitals or atoms between two SCF runs."}, "run_times": ["a stretch of the search, which is many r²SCAN relaxations and elastic bands, in our DFT code, 3 runs (127 atoms): 1,041 to 6,101 s each on 16 vCPUs (AMD EPYC).", "r²SCAN single point, at the higher cutoff and on the finer mesh, in our DFT code, 3 runs (127 atoms): 328 to 400 s each on 16 vCPUs (AMD EPYC)."]}